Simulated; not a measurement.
{"formula": "Co2NiGe", "space_group": "P4/mmm", "property": "optical response and colour of a metal", "method": {"name": "r²SCAN", "program": "dft", "known_error": "In our tests on 21 metals, its reflectance near 633 nm missed the measured one by 4 percentage points in the median, but by 19 to 28 in copper, TiN and AuAl₂, and in an earlier test by 38 in VN."}, "notes": ["The spectrum is that of independent particles, without local fields or spin–orbit coupling. The free electrons' damping isn't calculated, but taken as 0.1 eV. The transitions between bands are smeared by 0.1 eV, and their lifetimes, which would smooth peaks and dips, are left out.", "A reflectance is a flat surface's at normal incidence, and the colour is that of its mirror reflection in daylight. They and ε are means over polarisations. The film is free-standing and has that mean ε, and the sunlight is AM1.5G. The sphere is far smaller than the wavelength, and a value for a range is a mean over photon energy.", "These are the figures of the magnetic order that is given, and can change much with that order. The plasma energy and colour can be far off if the moments are false.", "The lowest plasmon is taken as the first energy at which ε₁ rises through zero with an ε₂ under 2, or under 5 if that zero is sharp. The strongest peak of energy loss can lie far higher. Over 8 eV ε₁ often grazes zero, so the plasmon can be many eV wide, and another zero could have counted. Its energy hasn't been tested against measurement.", "The remaining notes are on the crystal's structure and ground state.", "r²SCAN puts the magnetic metals Cr, Fe and Co too low in energy beside many of their compounds, so one that has been made can seem unstable, most of all where that element is among its competing phases.", "r²SCAN can give a metal moments that are too large, or that the real one lacks, and can choose the wrong order."], "values": {"unscreened_plasma_energy_of_free_electrons_eV": 2.77, "least_unscreened_plasma_energy_over_polarisations_eV": 2.61, "polarisation_of_plasmon_and_onset": "along c", "lowest_plasmon_eV": 18.33, "interband_onset_eV": null, "reflectance_percent": {"450 nm": 62, "550 nm": 61, "633 nm": 64, "650 nm": 64}, "permittivity_at_633_nm": {"ε1": -2.6, "ε2": 36}, "interband_ε2": {"0.5 eV": 38, "0.75 eV": 45, "1 eV": 41, "1.25 eV": 46, "1.5 eV": 35, "2 eV": 35, "3 eV": 15, "5 eV": 8.2}, "plasmonic_quality_−ε1/ε2_at_633_nm": 0.07, "colour_CIELAB": {"L*": 83, "a*": 3, "b*": 1, "C*": 3}, "sunlight_absorbed_by_an_opaque_piece_percent": 39, "daylight_through_a_10_nm_film_percent": 15, "width_of_hyperbolic_range_eV": 0.0, "absorption_of_a_small_sphere_in_water_um2_per_um3": {"400 to 700 nm": 12, "700 to 1350 nm": 3.1}, "mean_interband_ε2_from_800_to_2500_nm": 43}, "structure": {"cell": {"a": 3.483, "c": 3.757}, "sites": [["Co", "2e", 0, 0.5, 0.5], ["Ni", "1a", 0, 0, 0], ["Ge", "1c", 0.5, 0.5, 0]], "relaxed_in": "r²SCAN", "starting_structure": "a calculated one from the Alexandria database"}, "ground_state": {"method": "r²SCAN", "program": "dft", "energy_above_hull_meV_per_atom": 57, "magnetic_order": "antiferromagnetic"}, "notes_on_the_results": {"notes": ["The free electrons' plasma energy is 2.77 eV (2.6 across c and 3.1 along c). The plasmon is given for light polarised along c, where the crystal conducts best. That polarisation's ε₁ first rises through zero at 0.40 eV, but with an ε₂ of 46 that is too damped to count as a plasmon. The lowest zero that is sharp, or has little loss, is the plasmon at 18.33 eV.", "Up to 8 eV, the mean ε₂ of the transitions between bands has local peaks of 50 at 0.7 eV and 9.7 at 5.7 eV. For light polarised along c, the ε₂ of the transitions between bands is already over 1 at 0.3 eV, the lowest energy that is looked at, so no onset is given. A clear window, in which it stays under 1 just above the plasmon, is looked for only where the plasmon lies under 5 eV.", "The absorption of a small sphere of it in water has no strong, clear peak between 0.5 and 5 eV, but rises to 55 μm² per μm³ by 5 eV. The sphere's plasmon needs ε₁ near −3.5 and a small ε₂.", "From 4.92 eV to 5.18 eV, ε₁ is negative for one polarisation and positive for another, and that is the widest of several such stretches. But to count as hyperbolic it has to be larger in size than ε₂ in both, and no such range is 0.05 eV wide. Within that stretch it comes nearest at 5.04 eV, where ε is −0.64 + 8.3i across c and 0.90 + 7.5i along c."]}, "run_times": {"this_property": ["r²SCAN single point with independent-particle optics (8 atoms, 968 k-points, 484-point k-mesh for the optics, 128 bands, k·p interpolation between the k-points, spin-polarised): 4.2 min on 4 vCPUs (Intel Xeon)."]}}